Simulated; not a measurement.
{"formula": "Sc3Ru", "space_group": "Cmcm", "property": "relaxed structure and formation energy", "method": {"name": "r²SCAN", "program": "dft", "known_error": "On alloys and other crystals with few anions or none in our tests, it missed measured formation enthalpies by 0.05 eV per atom and volumes by 1.5% on average. Its competing phases and elements may have used any of our builds. Put on one zero, their energies agreed within 0.13 meV per atom in nine of ten, but about one magnetic run in fifty ended in another state."}, "notes": ["The hull is built from a list of measured and predicted phases of these elements, in the same method. Most of those were relaxed by a learned potential and then loosely by DFT, which in a few left the potential's cell as it was.", "In our tests the cohesive energies of 22 transition metals missed by 0.4 eV per atom on average, and a compound carries its elements' errors in proportion.", "The states at the Fermi level are averaged over about 0.1 eV.", "A label such as Sc1 counts that element's sites, in the structure's order.", "The formation energy is relative to hcp Sc (ferromagnetic in r²SCAN, unlike the real metal; the moments lower that metal by about 40 meV per Sc atom) and hcp Ru."], "structure": {"cell": {"a": 3.658, "b": 10.912, "c": 8.433}, "sites": [["Sc", "4c", 0, 0.0693, 0.25], ["Sc", "8f", 0, 0.3593, 0.0652], ["Ru", "4c", 0, 0.7404, 0.25]], "relaxed_in": "r²SCAN", "before_relaxation": {"source": "a calculated one from the Open Quantum Materials Database", "space_group": "Cmcm", "cell": {"a": 3.658, "b": 10.826, "c": 8.391}, "sites": [["Sc", "4c", 0, 0.0668, 0.25], ["Sc", "8f", 0, 0.3594, 0.0641], ["Ru", "4c", 0, 0.7405, 0.25]]}}, "values": {"formation_energy_eV_per_atom": -0.359, "energy_above_hull_meV_per_atom": 26, "cohesive_energy_eV_per_atom": 4.95, "band_gap_eV": 0.0, "states_at_fermi_level_per_eV_per_atom": 0.87, "unenhanced_sommerfeld_coefficient_mJ_per_K2_per_mol_of_atoms": 2.05, "density_g_per_cm3": 4.66, "volume_Å3_per_atom": 21.04, "magnetic_order": "none", "dimensions_of_bonding": 3, "is_polar": false, "nearest_neighbours_Å": {"Sc–Ru": 2.61}, "neighbours": {"Sc1": "2 Ru at 2.61 Å (89° apart) and 12 Sc (8 at 3.32, 2 at 3.53 and 2 at 3.66 Å) [1 more Ru at 3.59 Å]", "Sc2": "3 Ru (2 at 2.73 and 1 at 2.87 Å) and 11 Sc at 3.12 to 3.66 Å", "Ru": "8 Sc (2 at 2.61, 4 at 2.73 and 2 at 2.87 Å)"}, "shortest_distances_of_other_pairs_Å": {"Ru–Ru": 3.66}, "lowest_mixture_of_other_formulas": [{"formula": "Sc11Ru4", "space_group": "Fm-3m", "share_of_atoms": 0.938, "formation_energy_eV_per_atom": -0.411, "structure_is_from": "the Materials Project"}, {"formula": "Sc", "share_of_atoms": 0.062}], "energy_above_that_mixture_meV_per_atom": 26}, "notes_on_the_results": {"notes": ["DFT reaches this structure both by itself and after a learned potential has taken the relaxation's first steps. No distortion of lower symmetry was looked for, except any that an order of spins or orbitals brings, so the crystal may be unstable against one.", "Another structure of this formula, one built by analogy with a form of Lu₃Ru, in space group Pnma, lies 14 meV per atom below the crystal. That structure has a formation energy of −0.373 eV per atom and 21.2 Å³ per atom, and is listed with 16 atoms in its primitive cell. On its own mesh of k-points, that structure's gap is zero in r²SCAN.", "No lower state came from starting with parallel or opposed spins."]}, "run_times": {"relaxation_and_ground_state": ["The learned potential PET-MAD, first guess at the structure, which DFT may not use (8 atoms): 16 s on 4 vCPUs (Intel Xeon).", "r²SCAN single point, 16 runs (8 atoms): from 12 s (240 k-points, light settings) to 34 s (240 k-points, spin-polarised, light settings) on 4 vCPUs (AMD EPYC), summing to 6.0 min.", "r²SCAN single point, 4 runs (spin-polarised, light settings): from 13 s to 15 s (both of those: 16 atoms, 120 k-points) on 16 vCPUs (AMD EPYC), summing to 56 s.", "r²SCAN relaxation, 3 runs (8 atoms): from 8 s (240 k-points, 4 steps) to 34 s (288 k-points, spin-polarised, 7 steps) on 16 vCPUs (AMD EPYC), summing to 71 s.", "r²SCAN relaxation (8 atoms, 96 k-points, 4 steps): 15 s on 4 vCPUs (AMD EPYC).", "r²SCAN single point with band energies (8 atoms, 288 k-points, bands at 234 k-points): 9 s on 16 vCPUs (AMD EPYC).", "Together these used 62 vCPU-minutes."]}}